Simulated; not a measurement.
{"formula": "Sr3GaN3", "space_group": "P6_3/m", "property": "point defect", "of": {"defect": "Ga on Sr's site"}, "method": {"name": "HSE06 supercell at one k-point, with the atoms held where r²SCAN left them after a search in PBEsol, and corrected for its size", "program": "VASP 6.6.1, with our DFT code for the band gap and the permittivities, and pydefect 0.10.1 for the correction"}, "notes": ["Charges from +1 to −1 were calculated, in a supercell of 84 atoms whose images lie 10.8 Å apart. There, at one mean-value k-point, away from Γ, VASP relaxed twelve defect structures with PBEsol, and then, with r²SCAN, the best at each charge that the defect held. A relaxation stops, often at its first step in the second functional, once it is predicted to gain under 4 meV more in the first or 8 meV in the second, and that gain is counted. One that runs out of steps may have up to 50 meV left. The size correction (after Kumagai and Oba) uses a static permittivity of 13.7 to 14.3 by axis.", "Only the nearest neighbours are listed, so longer bonds may be left out.", "A shallow level's depth isn't the hybrid's own, since the model takes its mass and permittivity from the study in r²SCAN."], "structure": {"cell": {"a": 7.57, "c": 5.408}, "sites": [["Sr", "6h", 0.358, 0.0719, 0.25], ["Ga", "2c", "1/3", "2/3", 0.25], ["N", "6h", 0.0956, 0.693, 0.25]], "relaxed_in": "r²SCAN", "starting_structure": "a measured one from the Crystallography Open Database"}, "values": {"host_band_gap_eV": 1.42, "stable_charges": [1, 0], "further_charges_may_be_stable": true, "transition_levels": [{"charges": "+1/0", "above_valence_band_eV": 1.41, "below_conduction_band_eV": 0.02, "kind": "shallow donor"}]}, "ground_state": {"method": "r²SCAN", "program": "our DFT code", "energy_above_hull_meV_per_atom": 0, "magnetic_order": "none"}, "notes_on_the_results": {"notes": ["VASP then ran HSE06 on three of the defect's structures and on the perfect cell, with the atoms held. Those are the states that were stable in r²SCAN or might become so, and the hybrid hasn't tested any other charge. The valence-band top is the perfect cell's highest level, moved by r²SCAN's step from its k-point to the true top, and the gap of 1.4 eV is HSE06's by our DFT code.", "As the Fermi level rises through the gap, the defect's charge goes from +1 to 0. (+1/0) is shallow: no deeper state of its electron was found, and a hydrogen-like model with a calculated band mass of 0.24 free-electron masses binds it by roughly 0.017 eV. No negative state was found to be stable in the gap (but no starting structure put a second electron into the first one's distortion).", "Counting from the valence-band top, the study from r²SCAN's energies, in the same gap, has (+1/0) at 1.33 eV. That study's energy at a charge of 0 isn't plain r²SCAN's, whose self-interaction tends to spread a carrier. The trapped electron's energy is taken from its orbital, as calculated in the same structure without that carrier. Not all of that study's levels are settled.", "At a charge of +1, it has 3 N at 1.90 to 1.99 Å and 1 Ga at 2.49 Å, where Sr had 5 N at 2.55 to 2.72 Å and 1 Ga at 2.98 Å (of which 2 N are now 3.54 to 3.66 Å away), and lies 0.9 Å off the site.", "The remaining notes are on the crystal's structure and ground state.", "At its size, the gap in r²SCAN is typically 20 to 40% too narrow, by our tests, and can be under half the real one."], "on_the_method": {"known_error": "This sort of defect wasn't checked systematically, but donors' levels deeper than 0.1 eV were 0.3 eV from measured ones on average, and anion vacancies' 0.5 eV."}}, "run_times": {"this_property": ["Our DFT code, r²SCAN single point (14 atoms, 45 k-points): 5 s on 4 vCPUs (Intel Xeon 6975P-C).", "Our DFT code, HSE06 single point with band energies (14 atoms, 80 k-points, bands at 1 k-point): 49 s on 16 vCPUs (AMD EPYC).", "Our DFT code, r²SCAN single point with band energies (14 atoms, 96 k-points, bands at 4 k-points): 10 s on 4 vCPUs (AMD EPYC).", "Our DFT code, r²SCAN DFPT Γ-point phonons, permittivity and Born charges with their ground state (14 atoms, 96 k-points, further k-points of its own for the field's response): 2.0 min on 4 vCPUs (AMD EPYC 9R45).", "pydefect, finite-size charge corrections, 16 runs: 2 to 7 s each on 4 vCPUs, summing to 43 s.", "Its runs, timed or not, include those on the perfect crystal, and the semilocal search for the defect's structures."]}}